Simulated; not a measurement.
{"formula": "Y3Rh2Sn3", "space_group": "P-62m", "property": "relaxed structure and formation energy", "method": {"name": "r²SCAN", "program": "dft", "known_error": "On alloys and other crystals with few anions or none in our tests, it missed measured formation enthalpies by 0.05 eV per atom and volumes by 1.5% on average. Its competing phases and elements may have used any of our builds. Put on one zero, their energies agreed within 0.13 meV per atom in nine of ten, but about one magnetic run in fifty ended in another state."}, "notes": ["A learned potential took the relaxation's first steps, and DFT finished it. No distortion of lower symmetry was looked for, except any that an order of spins or orbitals brings, so the crystal may be unstable against one.", "The values with spin–orbit coupling rest on a further run, with no atom moved. All the others leave it out.", "The hull is built from a list of measured and predicted phases of these elements, in the same method. Most of those were relaxed by a learned potential and then loosely by DFT, which in a few left the potential's cell as it was.", "In our tests the cohesive energies of 22 transition metals missed by 0.4 eV per atom on average, and a compound carries its elements' errors in proportion.", "The states at the Fermi level are averaged over about 0.1 eV.", "The formation energy is relative to hcp Y (ferromagnetic in r²SCAN, unlike the real metal; the moments lower that metal by about 40 meV per Y atom), fcc Rh and grey Sn.", "r²SCAN puts grey tin, the reference for Sn, about 0.1 eV per atom too far below white tin, the metal (against the real difference in Mehl et al., arXiv:2010.07168). So a metal's formation energy can be about 0.1 eV too high for each Sn atom, as our fit to measured intermetallics also finds, with a wide scatter. That changes its energy above the hull only where elemental Sn is a competing phase."], "values": {"formation_energy_eV_per_atom": -0.842, "energy_above_hull_meV_per_atom": 85, "cohesive_energy_eV_per_atom": 4.97, "band_gap_eV": 0.0, "states_at_fermi_level_per_eV_per_atom": 0.54, "unenhanced_sommerfeld_coefficient_mJ_per_K2_per_mol_of_atoms": 1.27, "density_g_per_cm3": 7.53, "volume_Å3_per_atom": 22.84, "magnetic_order": "none", "formation_energy_with_spin_orbit_eV_per_atom": -0.841, "band_gap_with_spin_orbit_eV": 0.0, "states_at_fermi_level_with_spin_orbit_per_eV_per_atom": 0.54, "dimensions_of_bonding": 3, "is_polar": false, "nearest_neighbours_Å": {"Rh–Sn": 2.87, "Y–Rh": 2.94}, "neighbours": {"Y": "4 Rh at 2.94 Å, 6 Sn (2 at 3.16 and 4 at 3.26 Å) and 2 Y at 3.70 Å", "Rh": "3 Sn at 2.87 Å and 6 Y at 2.94 Å", "Sn": "2 Rh at 2.87 Å (99° apart), 6 Y (2 at 3.16 and 4 at 3.26 Å) and 2 Sn at 3.32 Å"}, "shortest_distances_of_other_pairs_Å": {"Rh–Rh": 3.7}, "lowest_mixture_of_other_formulas": [{"formula": "YRhSn", "space_group": "P-62m", "share_of_atoms": 0.75, "formation_energy_eV_per_atom": -0.951, "structure_is_from": "the Materials Project"}, {"formula": "YSn", "space_group": "Cmcm", "share_of_atoms": 0.25, "formation_energy_eV_per_atom": -0.853, "structure_is_by_analogy": true}], "energy_above_that_mixture_meV_per_atom": 85}, "structure": {"cell": {"a": 7.556, "c": 3.696}, "sites": [["Y", "3f", 0.4069, 0, 0], ["Rh", "2d", "1/3", "2/3", 0.5], ["Sn", "3g", 0.7465, 0, 0.5]], "relaxed_in": "r²SCAN", "before_relaxation": {"source": "a calculated one from the Alexandria database", "space_group": "P-62m", "cell": {"a": 7.662, "c": 3.644}, "sites": [["Y", "3f", 0.4047, 0, 0], ["Rh", "2d", "1/3", "2/3", 0.5], ["Sn", "3g", 0.7457, 0, 0.5]]}}, "notes_on_the_results": {"notes": ["Another structure of this formula, one built by analogy with a form of Y₃Rh₂Si₃, in space group Cmcm, lies 80 meV per atom below the crystal. That structure has a formation energy of −0.922 eV per atom and 23.1 Å³ per atom, and is listed with 16 atoms in its primitive cell. On its own mesh of k-points, that structure's gap is zero in r²SCAN.", "No lower state came from starting with parallel or opposed spins."]}, "run_times": {"relaxation_and_ground_state": ["The learned potential PET-MAD, first guess at the structure, which DFT may not use (8 atoms): 12 s on 4 vCPUs (AMD EPYC).", "r²SCAN single point, 10 runs: from 14 s (8 atoms, 250 k-points, light settings) to 1.9 min (16 atoms, 5×5×5 k-mesh, spin-polarised, light settings) on 4 vCPUs (Intel Xeon), summing to 8.0 min.", "r²SCAN single point (16 atoms, 180 k-points, spin-polarised, light settings): 63 s on 16 vCPUs (Intel Xeon).", "r²SCAN relaxation (8 atoms, 250 k-points, 6 steps): 35 s on 4 vCPUs (Intel Xeon).", "r²SCAN single point with band energies (8 atoms, 297 k-points, bands at 132 k-points): 46 s on 4 vCPUs (Intel Xeon).", "r²SCAN single point with density of states (8 atoms, 128 k-points, 1,024-point k-mesh for the density of states): 35 s on 4 vCPUs (Intel Xeon).", "r²SCAN+SOC single point with density of states (8 atoms, 128 k-points, 1,024-point k-mesh for the density of states): 20 s on 16 vCPUs (Intel Xeon).", "Together these used 63 vCPU-minutes."]}}